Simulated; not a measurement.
{"formula": "BaCaGeO4", "space_group": "P2_1/m", "property": "orbital make-up of the electronic states", "method": {"name": "r²SCAN, with Löwdin's projections of the states", "program": "our DFT code", "known_error": "In our tests on 61 crystals, our DFT code and VASP agreed within 0.05 eV on a centre and 1 point on a share nine times in ten, but another choice of orbitals often changes a share by 10 to 60% of itself, and typically moves a centre by 0.1 eV, or by 0.3 for an early metal's d and 0.7 for a metal's p."}, "notes": ["Our DFT code projects the states on free atoms' orbitals, made orthogonal by Löwdin's method, and our own script averages over energy, so counts and shares are approximate.", "A shell's centre is the mean energy of the middle 80% of its filled states, over all its element's atoms, and its marks are the means around their 10% and 90% points. Its count includes its share of the bonds, so a formally empty shell has one too.", "What a shell has below the lowest energy that is counted, as in the 2s bands of N, O and F, is left out, so its count can be short.", "Energies are from the valence-band top, and states are counted down to −12 eV, or −17 for Ba 5p and Ge 4s. A shell may have gaps between its marks, so its centre is a mean and needn't be a level. Weight in a distant band can pull a mark far out, and the centre too.", "The shares of the highest filled and the lowest empty state are means over any states that are degenerate with them. Those within 0.3 eV can differ, since a flatter band nearby can outweigh that state.", "The empty d shells of Ba and Ca are projected on for the shares, and not for the counts.", "The d shells of Ba and Ca are wide enough to take in part of the neighbours' states, so their weight in the filled states can be too high.", "These states are calculated without spin–orbit coupling, which would split Ba 5p.", "The remaining notes are on the crystal's structure and ground state.", "The gap in r²SCAN is typically 20 to 30% too narrow, by our tests."], "caution": "Some of these results are doubtful; see the notes after them.", "structure": {"cell": {"a": 5.714, "b": 5.837, "c": 7.109, "beta": 108.07}, "sites": [["Ba", "2e", 0.2133, 0.25, 0.4312], ["Ca", "2e", 0.3042, 0.25, 0.9625], ["Ge", "2e", 0.7536, 0.25, 0.8271], ["O", "2e", 0.9375, 0.25, 0.6685], ["O", "2e", 0.9496, 0.25, 0.0695], ["O", "4f", 0.456, 0.5179, 0.2171]], "relaxed_in": "r²SCAN", "starting_structure": "a calculated one from the Alexandria database"}, "values": {"filled_shells": {"Ba 5p": {"electrons_per_atom": 5.9, "centre_eV": -10.51, "lower_mark_eV": -10.7, "upper_mark_eV": -9.6}, "Ge 4s": {"electrons_per_atom": 0.5, "centre_eV": -5.91, "lower_mark_eV": -6.5, "upper_mark_eV": -5.8}, "Ge 4p": {"electrons_per_atom": 1.0, "centre_eV": -3.21, "lower_mark_eV": -3.8, "upper_mark_eV": -2.7}, "O 2p": {"electrons_per_atom": 5.2, "centre_eV": -1.59, "lower_mark_eV": -4.0, "upper_mark_eV": -0.5}}, "shares_within_0.3_eV_of_the_valence_band_top_percent": {"O 2p": 96, "Ba 5d": 1, "the rest": 2}, "shares_within_0.3_eV_of_the_conduction_band_bottom_percent": {"O 2p": 10, "Ba 5d": 6, "Ge 4s": 6, "Ca 3d": 4, "the rest": 74}, "shares_of_the_highest_filled_state_percent": {"O 2p": 98, "the rest": 1}, "shares_of_the_lowest_empty_state_percent": {"O 2p": 8, "Ge 4s": 6, "Ba 5d": 4, "Ca 3d": 3, "the rest": 79}}, "ground_state": {"method": "r²SCAN", "program": "our DFT code", "energy_above_hull_meV_per_atom": 64, "magnetic_order": "none"}, "notes_on_the_results": {"notes": ["The highest energy at which Ba 5p holds most of the states is −10.28 eV, and the next band begins 4.20 eV above that.", "The rest of the states lies in shells that aren't named, such as most elements' outer s, or in no orbital, as between the atoms. At the conduction-band bottom it is so large that the named shells are a poor description. Most metals' empty p shells aren't projected on, so their neighbours' counts and shares take in part of that weight."]}, "run_times": {"this_property": ["Our DFT code, r²SCAN single point with density of states, 2 runs (14 atoms, 100 k-points, 800-point k-mesh for the density of states): 28 to 30 s each on 16 vCPUs (AMD EPYC).", "Of these, the runs added for the analysis of the shells (methods run: r²SCAN) used 7.5 vCPU-minutes.", "Of these, the runs added for the analysis of the band edges (methods run: r²SCAN) used 8.0 vCPU-minutes.", "A calculation may also rest on runs that weren't added for it."]}}